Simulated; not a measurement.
{"step": "SiCH3* → CH3* + Si*", "covered_by": "O*, 9 in the cell, or 7.7 a nm²", "face": "CoSi(100)", "about": "Part of a network of reactions for the thermal atomic layer deposition of CoSi on itself. The slab was cut from the crystal at rev-vdW-DF2's lattice (a = 4.419 Å), and is 7.5 Å thick, with its lowest 50% of atoms held and Co and Si outermost. In rev-vdW-DF2 it had the lowest surface energy, by only 1 to 3%, of 29 endings of 6 low-index faces that aren't polar, each in its smallest cell, at chemical potentials midway between those of the film's equilibria with its two neighbouring solids. In rev-vdW-DF2's tests of this slab with Cl, CO and an adatom, a finer k-mesh than the energies' moved an energy of adsorption by up to 0.008 eV (0.5%), a wider cell (where the site was the same) by 0.005 eV (0.3%), and more held layers by 0.01 eV (0.7%), where the percentages are of those energies' mean size. The clean slab has no moment in rev-vdW-DF2, but r²SCAN+rVV10 has a magnetic state that is 20 meV an atom lower, which isn't used.", "method": "Plane-wave PAW DFT in our DFT code. rev-vdW-DF2 made the structures and vibrations, from starts that learned potentials proposed, and r²SCAN+rVV10, optB88-vdW and RPBE are single points on those structures. optB88-vdW is close kin to rev-vdW-DF2, so their agreement shows little. RPBE has no dispersion, so it binds large fragments too weakly, to the slab and to each other. A star marks what is adsorbed. Energies are electronic, with no zero-point energy unless they say so. PET-MAD ran with D3 dispersion. The slab is Co48Si48, with its lowest 48 atoms held, in a cell of 1.17 nm² by 25 Å, with a dipole correction. Its k-mesh is 2×2 shifted for structures and 3×3 for energies, which are extrapolated from a Gaussian smearing of 0.2 eV. Each energy had a search for lower electronic states. rev-vdW-DF2's also tested for a magnet, and the other methods have spin only where it found one. In a bond or a structure the slab's atoms are marked (s) and the layer's (l), and z is from the slab's highest atom under the layer alone. Atoms count as bonded within 1.22 times the sum of their covalent radii plus 0.1 Å, and hollows of different stacking aren't told apart. Wavenumbers are with the slab held still, so by the reduced mass the stretch of a bond to one of its atoms is too low, by up to about half where that atom is much the lighter. The layer is held still too, so the stretch of a heavy atom's bond to one of its light atoms can be several times too low. The layer's copies are spectators, and whatever the equation names is added to them. Every structure has that same count, which stay whole on the slab but are arranged anew, and its energy is taken against the layer alone, as its own search arranged it, which needn't be the lowest way. What is added can squeeze the spectators into the rest of a small cell, which can cost more than on a wide face at this coverage. Only a metal atom that is added, bare or in a complex, may bond to spectators, and not if one of its ligands is their like. Any other bond to one counts as another species, and so as another step. Whether such a layer would form, or last at a process's temperature, isn't tested here. Each reactant and product is at its lowest found, in a cell of its own with the whole layer.", "the_layer_alone_in_rev-vdW-DF2": {"copies_by_their_bonds": {"O to 1 Co and 2 Si": 6, "O to 2 Co and 1 Si": 2, "O to 1 Co and 1 Si": 1}}, "search": "The learned potential PET-MAD began 18 scans and 40 guesses with the bonds half made, tried tops in 112 further arrangements of the spectators, and refined the lowest. DFT tried 2 of its lowest paths, and a lower one may exist. Moves between sites, of the spectators too, are taken to be faster than the step.", "known_errors": ["Against 15 barriers of small molecules on Ru, Rh, Ir and NiAl, derived from measurements (three are those of functionals that match molecular beams, one of them RPBE), the mean absolute error was 0.41 eV (46% of the mean size) in rev-vdW-DF2, 0.50 (55%) in r²SCAN+rVV10, 0.35 (39%) in optB88-vdW and 0.16 (18%) in RPBE. On average rev-vdW-DF2 put the 7 from the gas 0.56 eV (77%) too low, the 5 splittings on the surface 0.29 eV (31%) too low and the 3 recombinations 0.28 eV (22%) too high. In rev-vdW-DF2, 29 differences between them of over 0.2 eV (0.87 on average) were 58% off, and 86% had the right sign. So rev-vdW-DF2 missed our pass mark (0.2 eV and 25%, with differences under 50% off and 85% right in sign). RPBE met it. Trends between faces are barely tested. No measured case had a halogen, a precursor or a large ligand, or was on Mo or a silicide.", "That check is of clean faces. Among spectators only two values were checked, water's binding among O on Ru and CO's barrier to burning among O on Rh (with 0.44 of a layer, against the measured 0.5), and the mean absolute error was 0.18 eV (20% of the mean size) in rev-vdW-DF2, 0.33 (37%) in r²SCAN+rVV10, 0.18 (21%) in optB88-vdW and 0.27 (30%) in RPBE. These are too few for a pass.", "A lower arrangement may exist. A fragment that is no step's reactant has seldom had such a start.", "Of 161 random states and tops on covered faces, a search twice as long from another seed found one lower by over 0.1 eV for 29 (18%), by 1.12 eV at most, and only a higher one for 25. It found one for 1 of the 2 that had none.", "In 14 random cases with no spin in the narrower cells, VASP's r²SCAN+rVV10 gave the saddles' heights over their two ends within 0.008 eV of this program's on average (1.0% of their mean size), and 0.04 eV at worst."], "outcome": "The top is a saddle that was converged on DFT's forces, with a negative curvature along its mode. DFT relaxations from its two sides gave the structures before and after it. Those could stop at 0.05 eV/Å, so either may be a shelf and no true minimum.", "top_above_the_reactants_eV": {"covered": {"rev-vdW-DF2": 1.43, "r²SCAN+rVV10": 1.62, "optB88-vdW": 1.46, "RPBE": 1.62, "range": "0.19 eV, 12% of their mean size (0.19 eV without RPBE)"}, "clean": {"rev-vdW-DF2": 0.9, "r²SCAN+rVV10": 1.08, "optB88-vdW": 0.88, "RPBE": 1.01}}, "top_above_the_products_eV": {"covered": {"rev-vdW-DF2": 1.21, "r²SCAN+rVV10": 1.57, "optB88-vdW": 1.17, "RPBE": 1.2, "range": "0.40 eV, 31% of their mean size (0.40 eV without RPBE)"}, "clean": {"rev-vdW-DF2": 0.71, "r²SCAN+rVV10": 0.85, "optB88-vdW": 0.68, "RPBE": 0.68}}, "reaction_energy_eV": {"covered": {"rev-vdW-DF2": 0.21, "r²SCAN+rVV10": 0.06, "optB88-vdW": 0.28, "RPBE": 0.42, "range": "0.36 eV, 148% of their mean size (0.22 eV without RPBE)", "signs": "agree"}, "clean": {"rev-vdW-DF2": 0.19, "r²SCAN+rVV10": 0.23, "optB88-vdW": 0.2, "RPBE": 0.33}}, "rise_of_the_top_from_the_clean_face_eV": {"rev-vdW-DF2": 0.23, "r²SCAN+rVV10": 0.23, "optB88-vdW": 0.24, "RPBE": 0.39, "range": "0.16 eV, 59% of their mean size (0.01 eV without RPBE)", "signs": "agree"}, "rates": {"about": "By transition-state theory, at kT/h over the highest in free energy of the top and the two sides, with no tunnelling, diffusion or count of equivalent paths. Where two fragments meet, a constant is per site, and is to be multiplied by both coverages. The adsorbate's atoms vibrate harmonically on a rigid slab, with imaginary modes and those under 50 cm⁻¹ raised to that, which understates the entropy of what is loosely bound. They leave out the layer's own vibrations and the entropy of its arrangements.", "°C": [200, 300, 400], "forward": {"rev-vdW-DF2_zero_point_change_to_the_top_eV": -0.05, "rev-vdW-DF2_prefactor_over_the_top_at_300_°C_per_s": "1.3e+12", "log10_rate_constant_per_s": {"rev-vdW-DF2": [-2.6, 0.0, 1.8], "r²SCAN+rVV10": [-4.6, -1.7, 0.4], "optB88-vdW": [-2.9, -0.2, 1.6], "RPBE": [-4.6, -1.6, 0.4], "range": [2.0, 1.7, 1.4], "range_without_RPBE": [2.0, 1.7, 1.4]}}, "backward": {"rev-vdW-DF2_zero_point_change_to_the_top_eV": -0.04, "rev-vdW-DF2_prefactor_over_the_top_at_300_°C_per_s": "1.5e+13", "log10_rate_constant_per_s": {"rev-vdW-DF2": [0.6, 2.9, 4.5], "r²SCAN+rVV10": [-3.1, -0.2, 1.8], "optB88-vdW": [1.1, 3.2, 4.8], "RPBE": [0.8, 3.0, 4.6], "range": [4.2, 3.4, 3.0], "range_without_RPBE": [4.2, 3.4, 3.0]}}}, "in_rev-vdW-DF2": {"apart": {"SiCH3*": "Si to 3 Co and 1 Si", "CH3*": "C to 1 Co and 1 Si", "Si*": "Si to 3 Co and 1 Si"}, "along_the_path": {"before": {"eV_against_the_top_on_the_structures_mesh": -1.43, "parting_C1–Si5_Å": 1.87, "bonded": "Si to 3 Co and 1 Si"}, "top": {"eV_against_the_top_on_the_structures_mesh": 0.0, "parting_C1–Si5_Å": 2.25, "bonded": "C to 1 Si; Si to 3 Co and 2 Si"}, "after": {"eV_against_the_top_on_the_structures_mesh": -0.33, "parting_C1–Si5_Å": 2.98, "bonded": "C to 1 Si; Si to 3 Co and 1 Si"}}, "at_the_top": {"bonds_to_the_slab_Å": {"C1–Si(s)": [2.12], "Si5–Co(s)": [2.23, 2.42, 2.48], "Si5–Si(s)": [2.45, 2.74]}, "own_bonds_Å": {"C1–H2": 1.1, "C1–H3": 1.1, "C1–H4": 1.12, "C1–Si5": 2.25}, "bader_charge_e": 0.17, "bader_charges_e": {"C1": -0.73, "H2": 0.07, "H3": 0.07, "H4": 0.12, "Si5": 0.63}, "work_function_eV": {"the_layer_alone": 6.08, "with_it": 5.56}, "moment_of_the_cell_μB": {"the_layer_alone": 0.44, "with_it": 0.0}, "wavenumbers_cm-1": "252i 151 175 201 224 287 367 594 687 1203 1325 1351 2789 2940 3026", "sum_of_the_atoms_moments_without_their_signs_μB": {"about": "Some moments are opposed, so a change in the cell's moment may be one of their order.", "the_layer_alone": 2.8, "with_it": 1.6}, "to_the_nearest_spectators_Å": ["H4–O(l) 2.17", "Si5–O(l) 3.52", "Si5–O(l) 3.64"], "structure_Å": "C1 0.00 0.00 2.07; H2 0.50 -0.84 2.58; H3 -0.87 0.38 2.63; H4 0.68 0.88 2.15; Si5 -1.43 -1.40 1.04; Si(s) 0.38 0.38 0.02; Co(s) -1.09 -1.14 -1.15; Si(s) -2.86 -2.84 -0.33; Co(s) -3.52 -0.71 -0.11; Co(s) -0.73 -3.44 -0.05; O(l) 0.12 2.88 1.52; O(l) 2.02 -1.97 0.70; O(l) -2.38 2.04 0.34"}}, "doubts": ["Some of these results are doubtful; see the notes after them."], "notes_on_the_results": {"doubts": ["SiCH3*, with the layer, moves an atom of the slab by about 1.64 Å, so it doesn't simply lie on the face as that was cut.", "SiCH3* has a moment, but r²SCAN+rVV10 would make the whole slab a magnet. So that method ran without spin, and its energy includes rev-vdW-DF2's change with spin, of -0.02 eV.", "CH3*, with the layer, moves an atom of the slab by about 1.78 Å, so it doesn't simply lie on the face as that was cut.", "CH3* has a moment, but r²SCAN+rVV10 would make the whole slab a magnet. So that method ran without spin, and its energy includes rev-vdW-DF2's change with spin, of -0.03 eV.", "Si* has a moment, but r²SCAN+rVV10 would make the whole slab a magnet. So that method ran without spin, and its energy includes rev-vdW-DF2's change with spin, of -0.03 eV.", "The top, with the layer, moves an atom of the slab by about 1.6 Å, so it doesn't simply lie on the face as that was cut.", "The top has a moment, but r²SCAN+rVV10 would make the whole slab a magnet. So that method ran without spin, and its energy includes rev-vdW-DF2's change with spin, of -0.03 eV.", "The top is taken against the reactant's rearranged layer too.", "The layer alone has a moment, but r²SCAN+rVV10 would make the whole slab a magnet. So that method ran without spin, and its energy includes rev-vdW-DF2's change with spin, of -0.02 eV."]}, "run_times": ["a search for a fragment's layers with the learned potential PET-MAD (124 atoms): 7,190 s on 16 vCPUs (AMD EPYC).", "anneals by molecular dynamics, and relaxations with a learned potential, and not DFT (105 atoms): 126 s on one shared H100.", "relaxations with a learned potential, and not DFT (105 atoms): 1 s on one shared H100.", "rev-vdW-DF2 relaxation of a slab in our DFT code, 5 runs (105 atoms): 70 to 109 s each on 16 vCPUs (AMD EPYC).", "rev-vdW-DF2 single point on a slab in our DFT code, with a search for lower electronic states, 9 runs (105 to 110 atoms): 36 to 2,387 s each on 16 vCPUs (AMD EPYC, Intel Xeon).", "a search for a fragment's poses with the learned potential PET-MAD (101 atoms): 264 s on 16 vCPUs (AMD EPYC).", "a search for a step's saddles with the learned potential PET-MAD, 2 runs (101 to 110 atoms): 1,609 to 2,613 s each on 16 vCPUs (AMD EPYC).", "a search for a fragment's poses among spectators with the learned potential PET-MAD (110 atoms): 278 s on 16 vCPUs (AMD EPYC).", "rev-vdW-DF2 search for a saddle and its ends in our DFT code, with the learned potential PET-MAD choosing the steps (110 atoms): 649 s on 16 vCPUs (AMD EPYC).", "r²SCAN+rVV10 single point on a slab in our DFT code, with a search for lower electronic states, 3 runs (105 to 110 atoms): 150 to 335 s each on 16 vCPUs (AMD EPYC).", "optB88-vdW single point on a slab in our DFT code, with a search for lower electronic states, 3 runs (105 to 110 atoms): 914 to 1,806 s each on 32 vCPUs (Intel Xeon).", "RPBE single point on a slab in our DFT code, with a search for lower electronic states, 3 runs (105 to 110 atoms): 600 to 983 s each on 32 vCPUs (Intel Xeon).", "rev-vdW-DF2 force constants of an adsorbate by finite differences in our DFT code (110 atoms): 2,606 s on 16 vCPUs (Intel Xeon)."]}